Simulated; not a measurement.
{"formula": "C13H10O4S2", "space_group": "P2_1/m", "property": "spin–orbit splittings at the band edges", "method": {"name": "r²SCAN with spin–orbit coupling", "program": "dft", "known_error": "In our tests on 11 semiconductors with no atom heavier than tellurium, r²SCAN's split-off energies were typically 5% under the measured ones (in Carrier and Wei, arXiv:cond-mat/0403409), while its gaps are usually too narrow, and its spin splittings have had only one test against measurement (Sakano et al., arXiv:1205.3005)."}, "notes": ["The bands, and so the gap, were made self-consistent with spin–orbit coupling, with no atom moved.", "The crystal has an inversion, which with time reversal keeps every level twofold, so no band's spins are split.", "Coordinates of k are in the reciprocal axes of the conventional cell.", "The remaining notes are on the crystal's structure and ground state.", "In a crystal of molecules, the gap in r²SCAN+rVV10 was typically 35 to 45% narrower than by G₀W₀ in our tests."], "values": {"r²SCAN_gap_without_the_coupling_eV": 2.43, "r²SCAN_gap_with_the_coupling_eV": 2.43, "valence_top_at": "zone-boundary point k = (0, 0, 0.5)", "conduction_bottom_at": "zone-boundary point k = (0, 0, 0.5)", "valence_spin_splitting_meV": 0, "valence_spin_splitting_coefficient_α_eV_Å": 0, "conduction_spin_splitting_meV": 0, "conduction_spin_splitting_coefficient_α_eV_Å": 0}, "structure": {"cell": {"a": 7.293, "b": 6.633, "c": 12.275, "beta": 90.66}, "sites": [["C", "2e", -0.0019, 0.25, 0.307], ["C", "2e", 0.0051, 0.25, 0.4252], ["C", "2e", 0.0879, 0.25, 0.647], ["C", "2e", 0.1564, 0.25, 0.1422], ["C", "2e", 0.1662, 0.25, 0.2561], ["C", "2e", 0.187, 0.25, 0.4638], ["C", "2e", 0.2322, 0.25, 0.5731], ["C", "2e", 0.4535, 0.25, 0.8793], ["C", "2e", 0.659, 0.25, 0.8737], ["C", "2e", 0.8631, 0.25, 0.4994], ["C", "2e", 0.9068, 0.25, 0.6101], ["C", "2e", 0.9148, 0.25, 0.9937], ["C", "2e", 0.976, 0.25, 0.1073], ["H", "2e", 0.1152, 0.25, 0.7339], ["H", "2e", 0.2706, 0.25, 0.0867], ["H", "2e", 0.3738, 0.25, 0.6004], ["H", "2e", 0.3977, 0.25, 0.7966], ["H", "2e", 0.7215, 0.25, 0.4716], ["H", "2e", 0.7963, 0.25, 0.6681], ["H", "4f", 0.2884, 0.6169, 0.1677], ["H", "4f", 0.4022, 0.1159, 0.9206], ["O", "2e", 0.0184, 0.25, 0.9169], ["O", "2e", 0.7311, 0.25, 0.9845], ["O", "4f", 0.4477, 0.0642, 0.3509], ["S", "2e", 0.3441, 0.25, 0.3543], ["S", "2e", 0.8231, 0.25, 0.2142]], "relaxed_in": "r²SCAN+rVV10", "starting_structure": "a measured one from the Crystallography Open Database"}, "ground_state": {"method": "r²SCAN+rVV10", "program": "dft", "energy_above_hull_meV_per_atom": 246, "magnetic_order": "none"}, "notes_on_the_results": {"notes": ["Without the coupling, neither edge is a threefold level that lies clear of the other bands, so no split-off energy is given."]}, "run_times": {"this_property": ["r²SCAN single point, 2 runs (58 atoms): 5 s (18 k-points) and 14 s (64 k-points) on 16 vCPUs (AMD EPYC).", "r²SCAN single point with band energies, 2 runs (58 atoms, 18 k-points): 7 s (bands at 6 k-points) and 16 s (bands at 63 k-points) on 16 vCPUs (AMD EPYC).", "r²SCAN+SOC single point with band energies (58 atoms, 18 k-points, with a search for the band edges over many further k-points): 42 s on 16 vCPUs (Intel Xeon).", "Together these used 22 vCPU-minutes."]}}